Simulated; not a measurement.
{"formula": "BaGa2GeS6", "space_group": "P1", "property": "effective masses", "method": {"name": "r²SCAN without spin–orbit coupling or phonons, as the bare bands' conductivity masses, averaged over each edge's carriers at 300 K", "program": "The DFT code and BoltzTraP2 26.3.1", "known_error": "In our tests against HSE06 with spin–orbit coupling, r²SCAN's mean masses were 8% off for the electrons of 12 semiconductors and 13% off for the holes of nine, which were mostly too light."}, "notes": ["A carrier's mass is the harmonic mean over directions.", "The distance to the next band is the least at one k-point, among the states within 0.1 eV of the edge.", "Coordinates of k are in the reciprocal axes of the conventional cell.", "The remaining notes are on the crystal's structure and ground state.", "The gap in r²SCAN is typically 20 to 30% too narrow, by our tests."], "caution": "Some of these results are doubtful; see the notes after them.", "structure": {"cell": {"a": 6.245, "b": 6.287, "c": 6.389, "alpha": 99.55, "beta": 102.36, "gamma": 99.21}, "sites": [["Ba", "1a", 0, 0, 0], ["Ga", "1a", 0.2026, 0.4759, 0.5876], ["Ga", "1a", 0.4652, 0.6126, 0.174], ["Ge", "1a", 0.6181, 0.1887, 0.4479], ["S", "1a", 0.1296, 0.5603, 0.2535], ["S", "1a", 0.2946, 0.1356, 0.5388], ["S", "1a", 0.4277, 0.7439, 0.8619], ["S", "1a", 0.5659, 0.2763, 0.1216], ["S", "1a", 0.748, 0.8777, 0.4159], ["S", "1a", 0.8837, 0.4138, 0.7164]], "relaxed_in": "r²SCAN", "starting_structure": "a calculated one from the Materials Project"}, "values": {"electron_mass_mₑ": 1.2, "electron_masses_by_direction_mₑ": {"at 23° from [111]": 0.62, "at 17° from [11−1]": 1.7, "at 16° from [1−10]": 3.3}, "electron_density_of_states_mass_mₑ": 3.4, "effective_density_of_conduction_states_at_300_K_per_cm3": 1.6e+20, "conduction_bottom_at": "near k = (0.29, 0.38, −0.46)", "distance_to_the_next_conduction_band_eV": 0.16, "hole_mass_mₑ": 1.7, "hole_masses_by_direction_mₑ": {"at 23° from the normal to the ac plane": 0.9, "at 21° from [1−11]": 2.7, "at 17° from [10−1]": 3.8}, "hole_density_of_states_mass_mₑ": 4.4, "effective_density_of_valence_states_at_300_K_per_cm3": 2.3e+20, "valence_top_at": "near k = (0.28, 0.26, 0.26)", "distance_to_the_next_valence_band_eV": 0.11}, "ground_state": {"method": "r²SCAN", "program": "dft", "energy_above_hull_meV_per_atom": 0, "magnetic_order": "none"}, "notes_on_the_results": {"notes": ["HSE06 puts the valence top at Γ, so the holes' masses may differ from these."]}, "run_times": {"this_property": ["r²SCAN single point with band energies, 5 runs (10 atoms, 48 k-points): from 15 s (bands at 269 k-points) to 37 s (bands at 309 k-points) on 16 vCPUs, summing to 1.9 min.", "r²SCAN single point with band energies (10 atoms, 48 k-points, bands at 2 k-points): 14 s on 4 vCPUs (AMD EPYC).", "BoltzTraP2, band interpolation and Boltzmann transport (10 atoms, 5 bands, 679 irreducible k-points): 9 s on 4 vCPUs (AMD EPYC).", "Together these used 31 vCPU-minutes."]}}